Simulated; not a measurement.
{"formula": "YCo3Cu2", "space_group": "P6/mmm", "property": "magnetic moments under pressure", "method": {"name": "r²SCAN, from cells of slightly less and more volume with the shape and atoms relaxed, at 0 K", "program": "dft", "known_error": "In our tests of r²SCAN on three strongly magnetic metals, the net moment's fall with pressure was within 12% of the measured one in two of them, but three times too small in YFe₂, and in 29 crystals whose d ln m/d ln V was 1 or more, another meta-GGA found no magnetic order in half, and typically differed by a factor of two in the rest."}, "notes": ["The remaining notes are on the crystal's structure and ground state.", "r²SCAN puts the magnetic metals Cr, Fe and Co too low in energy beside many of their compounds, so one that has been made can seem unstable, most of all where that element is among its competing phases.", "r²SCAN can give a metal moments that are too large, or that the real one lacks, and can choose the wrong order."], "structure": {"cell": {"a": 4.872, "c": 4.11}, "sites": [["Y", "1a", 0, 0, 0], ["Co", "3g", 0.5, 0, 0.5], ["Cu", "2c", "1/3", "2/3", 0]], "relaxed_in": "r²SCAN", "starting_structure": "a calculated one from the Alexandria database"}, "values": {"log_moment_slope_with_log_volume": 0.75, "hydrostatic_bulk_modulus_GPa": 127}, "ground_state": {"method": "r²SCAN", "program": "dft", "energy_above_hull_meV_per_atom": 43, "magnetic_order": "antiferromagnetic"}, "notes_on_the_results": {"notes": ["With 2% less and more volume (steps of 0.02 in ln V), and the shape and atoms relaxed, in the same magnetic order, the pressure changes by +2.67 and −2.42 GPa, which is a bulk modulus of 127 GPa. Each 1% of volume changes a by 0.31% and c by 0.39%.", "The integral of the spin density's size, which is 1.01 μB per atom, changes by −1.52% when squeezed and by +1.47% when stretched, so d ln m/d ln V is 0.75."]}, "run_times": {"this_property": ["r²SCAN relaxation in a fixed cell, 7 runs (12 atoms, 600 k-points, spin-polarised, 1 step): 9 to 27 s each on 16 vCPUs, summing to 2.4 min."]}}